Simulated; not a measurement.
{"material": "amorphous HfO₂ on GaP", "family": "amorphous insulators on silicon, germanium and other cubic channels", "design": {"channel": "GaP", "host": "Hf", "guest": null, "share": 0.5, "nitrogen": 0}, "what": "one periodic stack of amorphous HfO₂ and GaP(001), with two interfaces", "formula": "Ga48Hf38O88P40", "method": "A stack is periodic, with two abrupt interfaces on GaP(001), and has no native oxide, interlayer, hydrogen or fixed charge. Both of the channel's faces end in Ga. The insulator has just enough extra anions to take the electrons of the faces' cut bonds. The insulator was melted and quenched between the faces by the learned potential PET-MAD, with every mass set to 25 u, under restraints that keep the channel whole, its back bonds free of anions, the anions apart and the film unpolarised. Then r²SCAN relaxed it for up to about eight steps at one k-point, with the channel's inner planes held, and lined up the two sides by the potentials at their atoms. The insulator's edges are medians over 6 cells of the glass alone, which PET-MAD quenched and r²SCAN relaxed. They are from PBE0 with 1/ε∞ of exact exchange, in one snapshot of PET-MAD's zero-point and 300 K vibrations. The channel's edges are HSE06's at r²SCAN's lattice, with the valence edge raised as spin–orbit coupling raises r²SCAN's. The code is our DFT code, but for the channel's lattice and spin–orbit shift and the glass's ε∞, which are VASP's.", "check_against_measurements": {"summary": "This method failed its check, against internal photoemission from one group on 12 channels and photoemission from seven groups on silicon. Between channels, a change in the insulator's conduction edge over the channel's valence edge was 0.68 eV off (root mean square), where 0.5 was allowed and predicting no change gives 0.70. A change of insulator was 0.69 eV off for electrons, against 0.64, and 0.87 for holes, against 0.92. Without silica, both were about twice as far off as predicting no change. Against internal photoemission, the conduction edges of insulators other than silica lay 0.5 eV too low on silicon, on average, and 0.5 eV too high on germanium. Barriers for holes were 0.7 eV too high on average, and Al₂O₃'s and HfO₂'s on silicon 0.9 to 2.3 eV too high. Nine of the alloy channels weren't compared, SiGe among them. The channel's gap, which the barrier for electrons subtracts, is unchecked, as are the density, the permittivity and the bonds.", "properties": {}}, "caveats": ["The potential feels no long-range field, and it sets where the ions near the interface end up, and so the interface's dipole. Melting eight pairs again in r²SCAN moved their mean barriers by up to 0.7 eV, and the standard errors leave that out.", "A stack has a gap if r²SCAN gives it over 0.3 eV at its one k-point. The others are averaged in, and the mean is unsound if they are the majority.", "By our own rule, a cell is partly crystallised if its cations' strongest Bragg peak is over half a perfect crystal's. Glassy ones have 0.15 to 0.4 of it, and some lie between.", "The hybrid's gaps of these glasses can miss those of real films by about 2 eV either way. Silica's is 9.9 eV against a measured 8.9 (Afanas'ev and Stesmans, 2000)."], "this_stack": {"electron_barrier_ev": 1.557, "hole_barrier_ev": 2.438, "r2scan_gap_at_one_k_point_ev": 2.364}, "mean_of_all_stacks": {"electron_barrier_ev": 1.672, "hole_barrier_ev": 2.322, "percent_with_a_gap": 100.0}, "partly_crystallised": false, "strongest_bragg_peak_of_the_cations": 0.299, "mean_atom_of_the_channel_faces": {"bonds_to_insulator_anions": 2.062, "bonds_to_insulator_cations": 0.0, "bonds_along_the_face": 0.0, "share_with_under_four_bonds": 0.0}, "largest_force_left_ev_angstrom": 0.032, "quench_ps": 13.8, "structure_from_learned_potential": {"lattice_angstrom": [[10.9, 0.0, 0.0], [0.0, 10.9, 0.0], [0.0, 0.0, 29.436]], "sites_fractional": [["Ga", 0.9934, 0.995, 0.4635], ["Ga", 0.2721, 0.2754, 0.4679], ["Ga", 0.0286, 0.5167, 0.4596], ["Ga", 0.2431, 0.7275, 0.4619], ["Ga", 0.5126, 0.0175, 0.4623], ["Ga", 0.7394, 0.2348, 0.4725], ["Ga", 0.4906, 0.481, 0.4698], ["Ga", 0.7639, 0.7668, 0.462], ["P", 0.1354, 0.3755, 0.4161], ["P", 0.3751, 0.1308, 0.4191], ["P", 0.1329, 0.8774, 0.4199], ["P", 0.385, 0.621, 0.4184], ["P", 0.6306, 0.3721, 0.4224], ["P", 0.8777, 0.1329, 0.4208], ["P", 0.6238, 0.8766, 0.4178], ["P", 0.8777, 0.626, 0.4184], ["Ga", 0.0031, 0.254, 0.3717], ["Ga", 0.254, 0.0029, 0.3717], ["Ga", 0.0019, 0.7535, 0.3714], ["Ga", 0.2554, 0.5025, 0.3703], ["Ga", 0.5044, 0.2528, 0.3724], ["Ga", 0.7534, 0.0042, 0.3718], ["Ga", 0.5002, 0.7502, 0.3709], ["Ga", 0.7507, 0.4978, 0.3729], ["P", 0.125, 0.125, 0.324], ["P", 0.375, 0.375, 0.324], ["P", 0.125, 0.625, 0.324], ["P", 0.375, 0.875, 0.324], ["P", 0.625, 0.125, 0.324], ["P", 0.875, 0.375, 0.324], ["P", 0.625, 0.625, 0.324], ["P", 0.875, 0.875, 0.324], ["Ga", 0.0, 0.0, 0.2777], ["Ga", 0.25, 0.25, 0.2777], ["Ga", 0.0, 0.5, 0.2777], ["Ga", 0.25, 0.75, 0.2777], ["Ga", 0.5, 0.0, 0.2777], ["Ga", 0.75, 0.25, 0.2777], ["Ga", 0.5, 0.5, 0.2777], ["Ga", 0.75, 0.75, 0.2777], ["P", 0.125, 0.375, 0.2314], ["P", 0.375, 0.125, 0.2314], ["P", 0.125, 0.875, 0.2314], ["P", 0.375, 0.625, 0.2314], ["P", 0.625, 0.375, 0.2314], ["P", 0.875, 0.125, 0.2314], ["P", 0.625, 0.875, 0.2314], ["P", 0.875, 0.625, 0.2314], ["Ga", 0.0, 0.25, 0.1851], ["Ga", 0.25, 0.0, 0.1851], ["Ga", 0.0, 0.75, 0.1851], ["Ga", 0.25, 0.5, 0.1851], ["Ga", 0.5, 0.25, 0.1851], ["Ga", 0.75, 0.0, 0.1851], ["Ga", 0.5, 0.75, 0.1851], ["Ga", 0.75, 0.5, 0.1851], ["P", 0.125, 0.125, 0.1389], ["P", 0.375, 0.375, 0.1389], ["P", 0.125, 0.625, 0.1389], ["P", 0.375, 0.875, 0.1389], ["P", 0.625, 0.125, 0.1389], ["P", 0.875, 0.375, 0.1389], ["P", 0.625, 0.625, 0.1389], ["P", 0.875, 0.875, 0.1389], ["Ga", 0.0049, 0.999, 0.0911], ["Ga", 0.2483, 0.2479, 0.0913], ["Ga", 0.0011, 0.5013, 0.0905], ["Ga", 0.2471, 0.7479, 0.0913], ["Ga", 0.4989, 0.9977, 0.0919], ["Ga", 0.7459, 0.2525, 0.0919], ["Ga", 0.4979, 0.5008, 0.0916], ["Ga", 0.7485, 0.7493, 0.0936], ["P", 0.123, 0.3695, 0.0427], ["P", 0.3666, 0.1146, 0.0442], ["P", 0.1282, 0.873, 0.0407], ["P", 0.3708, 0.623, 0.0451], ["P", 0.6086, 0.3653, 0.0429], ["P", 0.8751, 0.1261, 0.0476], ["P", 0.6163, 0.8618, 0.0476], ["P", 0.8735, 0.6335, 0.0446], ["Ga", 0.9784, 0.2597, 0.9978], ["Ga", 0.2675, 0.9801, 0.9904], ["Ga", 0.9712, 0.7843, 0.9966], ["Ga", 0.2664, 0.4779, 0.9987], ["Ga", 0.4709, 0.2386, 0.9933], ["Ga", 0.7419, 0.9972, 0.0094], ["Ga", 0.4788, 0.7584, 0.9952], ["Ga", 0.7474, 0.494, 0.0073], ["Hf", 0.4347, 0.6214, 0.6507], ["O", 0.0583, 0.5157, 0.6007], ["O", 0.1718, 0.0388, 0.9444], ["O", 0.1199, 0.623, 0.7387], ["Hf", 0.6391, 0.6433, 0.5664], ["O", 0.6388, 0.998, 0.6902], ["O", 0.223, 0.3855, 0.7707], ["O", 0.4757, 0.4346, 0.8849], ["O", 0.338, 0.4686, 0.6792], ["O", 0.4269, 0.9761, 0.8588], ["O", 0.2621, 0.0177, 0.792], ["Hf", 0.3697, 0.8719, 0.5691], ["O", 0.5015, 0.6758, 0.8596], ["O", 0.8008, 0.7245, 0.8699], ["Hf", 0.3625, 0.2854, 0.898], ["O", 0.5263, 0.5737, 0.7181], ["Hf", 0.4332, 0.0874, 0.7923], ["O", 0.142, 0.6128, 0.4918], ["Hf", 0.8818, 0.8713, 0.5521], ["O", 0.9698, 0.44, 0.5082], ["O", 0.5733, 0.5566, 0.5161], ["O", 0.1968, 0.1956, 0.5148], ["O", 0.7282, 0.2584, 0.8869], ["Hf", 0.6449, 0.6485, 0.9003], ["O", 0.866, 0.7064, 0.7726], ["Hf", 0.5428, 0.9889, 0.9193], ["O", 0.0019, 0.022, 0.5276], ["O", 0.0021, 0.7302, 0.5629], ["O", 0.6151, 0.3308, 0.6899], ["O", 0.4619, 0.2225, 0.8428], ["Hf", 0.6508, 0.3589, 0.6263], ["O", 0.6241, 0.7647, 0.7699], ["Hf", 0.7069, 0.66, 0.7201], ["O", 0.229, 0.988, 0.5853], ["O", 0.1055, 0.9611, 0.8495], ["Hf", 0.1333, 0.9063, 0.6453], ["O", 0.4641, 0.9717, 0.5217], ["O", 0.7534, 0.5152, 0.7637], ["O", 0.8562, 0.9893, 0.7865], ["Hf", 0.7927, 0.9411, 0.6493], ["O", 0.2987, 0.5464, 0.5986], ["O", 0.5867, 0.757, 0.6719], ["O", 0.8285, 0.3161, 0.6292], ["Hf", 0.9631, 0.2251, 0.6633], ["O", 0.2867, 0.758, 0.7985], ["O", 0.9643, 0.9392, 0.6129], ["Hf", 0.4022, 0.4094, 0.7413], ["O", 0.2527, 0.7499, 0.8941], ["O", 0.2059, 0.231, 0.8759], ["O", 0.9812, 0.2452, 0.9337], ["Hf", 0.6086, 0.3516, 0.8434], ["O", 0.4945, 0.6414, 0.9491], ["Hf", 0.6896, 0.9365, 0.7536], ["O", 0.3577, 0.3562, 0.9672], ["O", 0.4093, 0.8983, 0.9654], ["Hf", 0.3709, 0.6012, 0.8978], ["O", 0.6277, 0.1152, 0.4937], ["Hf", 0.476, 0.911, 0.6774], ["Hf", 0.8378, 0.3856, 0.9172], ["Hf", 0.9174, 0.636, 0.6203], ["O", 0.7237, 0.4985, 0.8584], ["O", 0.3774, 0.3806, 0.4938], ["O", 0.0695, 0.8987, 0.7262], ["O", 0.0366, 0.7447, 0.6562], ["Hf", 0.9039, 0.3765, 0.5622], ["O", 0.7301, 0.7612, 0.5243], ["Hf", 0.052, 0.3082, 0.7671], ["O", 0.8622, 0.0839, 0.679], ["O", 0.1159, 0.3311, 0.6862], ["O", 0.9059, 0.0345, 0.8866], ["O", 0.2311, 0.516, 0.8645], ["Hf", 0.8238, 0.8779, 0.9086], ["O", 0.1019, 0.0981, 0.6481], ["Hf", 0.7937, 0.1088, 0.8354], ["O", 0.8045, 0.8334, 0.7062], ["Hf", 0.2501, 0.1622, 0.687], ["O", 0.9558, 0.5039, 0.8917], ["O", 0.6282, 0.074, 0.7935], ["O", 0.8559, 0.9029, 0.9769], ["O", 0.4512, 0.1582, 0.9346], ["O", 0.6495, 0.8211, 0.9306], ["O", 0.3708, 0.5551, 0.7816], ["Hf", 0.591, 0.0757, 0.5621], ["O", 0.2867, 0.7672, 0.5216], ["Hf", 0.7264, 0.3487, 0.7439], ["O", 0.7924, 0.522, 0.5833], ["O", 0.7886, 0.2695, 0.5307], ["Hf", 0.0778, 0.1146, 0.8956], ["O", 0.7587, 0.2738, 0.8042], ["O", 0.4761, 0.9312, 0.7495], ["O", 0.2986, 0.9866, 0.6764], ["Hf", 0.9895, 0.7324, 0.7227], ["O", 0.6413, 0.0681, 0.9682], ["O", 0.7216, 0.5221, 0.9453], ["Hf", 0.0658, 0.0137, 0.7816], ["O", 0.0511, 0.6709, 0.8362], ["O", 0.8569, 0.6015, 0.6836], ["Hf", 0.1825, 0.5644, 0.7977], ["Hf", 0.4372, 0.7202, 0.7593], ["O", 0.5547, 0.3682, 0.7781], ["O", 0.9012, 0.3038, 0.7248], ["Hf", 0.0924, 0.6289, 0.9018], ["Hf", 0.2718, 0.8823, 0.8467], ["O", 0.3662, 0.752, 0.697], ["O", 0.9992, 0.1764, 0.8158], ["O", 0.003, 0.4611, 0.8], ["O", 0.2386, 0.7758, 0.61], ["O", 0.5745, 0.5254, 0.6216], ["O", 0.4821, 0.729, 0.5903], ["O", 0.9872, 0.7541, 0.9346], ["O", 0.5691, 0.2313, 0.5925], ["O", 0.7892, 0.7678, 0.6078], ["O", 0.8859, 0.8736, 0.4816], ["O", 0.0401, 0.2736, 0.5948], ["Hf", 0.2073, 0.4097, 0.6322], ["Hf", 0.1196, 0.1213, 0.5653], ["O", 0.3821, 0.2077, 0.7378], ["O", 0.1132, 0.1456, 0.7376], ["O", 0.2154, 0.568, 0.9501], ["O", 0.2916, 0.2516, 0.6293], ["O", 0.6887, 0.9908, 0.8753], ["Hf", 0.876, 0.5858, 0.8232], ["Hf", 0.1734, 0.6491, 0.5619], ["O", 0.4909, 0.9746, 0.6109], ["O", 0.8597, 0.3777, 0.9859], ["O", 0.7444, 0.9951, 0.5816]]}, "structure_after_r2scan": {"lattice_angstrom": [[10.9, 0.0, 0.0], [0.0, 10.9, 0.0], [0.0, 0.0, 29.436]], "sites_fractional": [["Ga", 0.9911, 0.9944, 0.4603], ["Ga", 0.2695, 0.275, 0.4694], ["Ga", 0.0298, 0.5155, 0.4609], ["Ga", 0.2422, 0.7293, 0.4619], ["Ga", 0.512, 0.0166, 0.4611], ["Ga", 0.7341, 0.2368, 0.4698], ["Ga", 0.4891, 0.4821, 0.4688], ["Ga", 0.7634, 0.7667, 0.4613], ["P", 0.1347, 0.3748, 0.4165], ["P", 0.3723, 0.1307, 0.4193], ["P", 0.1324, 0.8766, 0.4186], ["P", 0.3832, 0.6219, 0.4182], ["P", 0.6274, 0.3736, 0.4207], ["P", 0.875, 0.1341, 0.4192], ["P", 0.6231, 0.8756, 0.4169], ["P", 0.8775, 0.6234, 0.419], ["Ga", 0.0029, 0.2542, 0.3713], ["Ga", 0.2539, 0.0028, 0.3712], ["Ga", 0.0007, 0.7515, 0.3715], ["Ga", 0.2544, 0.5018, 0.3705], ["Ga", 0.5018, 0.2515, 0.3721], ["Ga", 0.7523, 0.0035, 0.3713], ["Ga", 0.4995, 0.7494, 0.3705], ["Ga", 0.7506, 0.4979, 0.3723], ["P", 0.125, 0.125, 0.324], ["P", 0.375, 0.375, 0.324], ["P", 0.125, 0.625, 0.324], ["P", 0.375, 0.875, 0.324], ["P", 0.625, 0.125, 0.324], ["P", 0.875, 0.375, 0.324], ["P", 0.625, 0.625, 0.324], ["P", 0.875, 0.875, 0.324], ["Ga", 0.0, 0.0, 0.2777], ["Ga", 0.25, 0.25, 0.2777], ["Ga", 0.0, 0.5, 0.2777], ["Ga", 0.25, 0.75, 0.2777], ["Ga", 0.5, 0.0, 0.2777], ["Ga", 0.75, 0.25, 0.2777], ["Ga", 0.5, 0.5, 0.2777], ["Ga", 0.75, 0.75, 0.2777], ["P", 0.125, 0.375, 0.2314], ["P", 0.375, 0.125, 0.2314], ["P", 0.125, 0.875, 0.2314], ["P", 0.375, 0.625, 0.2314], ["P", 0.625, 0.375, 0.2314], ["P", 0.875, 0.125, 0.2314], ["P", 0.625, 0.875, 0.2314], ["P", 0.875, 0.625, 0.2314], ["Ga", 0.0, 0.25, 0.1851], ["Ga", 0.25, 0.0, 0.1851], ["Ga", 0.0, 0.75, 0.1851], ["Ga", 0.25, 0.5, 0.1851], ["Ga", 0.5, 0.25, 0.1851], ["Ga", 0.75, 0.0, 0.1851], ["Ga", 0.5, 0.75, 0.1851], ["Ga", 0.75, 0.5, 0.1851], ["P", 0.125, 0.125, 0.1389], ["P", 0.375, 0.375, 0.1389], ["P", 0.125, 0.625, 0.1389], ["P", 0.375, 0.875, 0.1389], ["P", 0.625, 0.125, 0.1389], ["P", 0.875, 0.375, 0.1389], ["P", 0.625, 0.625, 0.1389], ["P", 0.875, 0.875, 0.1389], ["Ga", 0.0042, 0.0, 0.0912], ["Ga", 0.2491, 0.2486, 0.0908], ["Ga", 0.0013, 0.5023, 0.0902], ["Ga", 0.2467, 0.7482, 0.0911], ["Ga", 0.4975, 0.9985, 0.0922], ["Ga", 0.7456, 0.2549, 0.092], ["Ga", 0.4979, 0.5003, 0.0913], ["Ga", 0.7483, 0.7503, 0.0937], ["P", 0.1261, 0.373, 0.0421], ["P", 0.37, 0.1173, 0.0442], ["P", 0.1282, 0.8759, 0.0408], ["P", 0.3717, 0.6239, 0.0446], ["P", 0.6101, 0.3661, 0.0426], ["P", 0.8762, 0.1302, 0.0476], ["P", 0.6168, 0.8647, 0.0475], ["P", 0.8748, 0.6378, 0.0443], ["Ga", 0.9788, 0.2662, 0.998], ["Ga", 0.2688, 0.9847, 0.9914], ["Ga", 0.9688, 0.7923, 0.9964], ["Ga", 0.274, 0.4761, 0.997], ["Ga", 0.4931, 0.221, 0.9916], ["Ga", 0.7376, 0.0063, 0.0098], ["Ga", 0.4791, 0.7621, 0.9958], ["Ga", 0.7473, 0.4982, 0.0076], ["Hf", 0.4446, 0.637, 0.6501], ["O", 0.0668, 0.5264, 0.6037], ["O", 0.172, 0.0456, 0.9459], ["O", 0.1244, 0.6375, 0.737], ["Hf", 0.6412, 0.6464, 0.564], ["O", 0.6433, 0.0124, 0.6888], ["O", 0.2255, 0.3971, 0.7687], ["O", 0.4757, 0.4431, 0.8864], ["O", 0.3426, 0.4922, 0.6816], ["O", 0.4303, 0.9795, 0.8602], ["O", 0.266, 0.0296, 0.7934], ["Hf", 0.3702, 0.8783, 0.5683], ["O", 0.506, 0.6833, 0.8591], ["O", 0.803, 0.7352, 0.8696], ["Hf", 0.3627, 0.2924, 0.8997], ["O", 0.5366, 0.5894, 0.7172], ["Hf", 0.4349, 0.0998, 0.7925], ["O", 0.1437, 0.6133, 0.4919], ["Hf", 0.8843, 0.8777, 0.5503], ["O", 0.975, 0.4352, 0.5094], ["O", 0.5753, 0.5598, 0.514], ["O", 0.1914, 0.2001, 0.5167], ["O", 0.7307, 0.2691, 0.8878], ["Hf", 0.6481, 0.6569, 0.9006], ["O", 0.8698, 0.718, 0.7721], ["Hf", 0.5389, 0.9919, 0.9191], ["O", 0.9974, 0.0264, 0.5233], ["O", 0.0075, 0.7385, 0.5622], ["O", 0.5976, 0.3393, 0.6951], ["O", 0.4628, 0.2321, 0.8431], ["Hf", 0.6345, 0.3585, 0.6312], ["O", 0.6284, 0.7798, 0.7694], ["Hf", 0.7135, 0.6736, 0.7206], ["O", 0.2262, 0.9947, 0.5832], ["O", 0.1082, 0.9731, 0.8502], ["Hf", 0.1373, 0.9198, 0.6425], ["O", 0.4639, 0.9746, 0.5206], ["O", 0.7579, 0.5273, 0.7637], ["O", 0.8574, 0.0031, 0.7869], ["Hf", 0.7929, 0.9493, 0.6474], ["O", 0.3073, 0.5552, 0.5979], ["O", 0.5931, 0.7739, 0.6696], ["O", 0.8132, 0.3349, 0.6313], ["Hf", 0.9588, 0.2394, 0.6617], ["O", 0.2915, 0.7705, 0.7983], ["O", 0.972, 0.9579, 0.608], ["Hf", 0.4092, 0.4188, 0.7415], ["O", 0.2546, 0.7596, 0.8943], ["O", 0.2061, 0.2392, 0.8771], ["O", 0.9815, 0.2543, 0.9335], ["Hf", 0.6082, 0.3625, 0.8457], ["O", 0.4975, 0.6494, 0.9485], ["Hf", 0.6931, 0.9508, 0.7531], ["O", 0.3661, 0.3527, 0.968], ["O", 0.4093, 0.9011, 0.9657], ["Hf", 0.3732, 0.6108, 0.8973], ["O", 0.626, 0.1164, 0.4914], ["Hf", 0.4795, 0.9253, 0.6771], ["Hf", 0.8422, 0.3953, 0.9175], ["Hf", 0.9221, 0.6461, 0.6197], ["O", 0.7258, 0.5091, 0.8583], ["O", 0.3785, 0.38, 0.4931], ["O", 0.071, 0.9119, 0.7301], ["O", 0.0349, 0.7655, 0.6556], ["Hf", 0.8886, 0.3813, 0.5607], ["O", 0.729, 0.7681, 0.5237], ["Hf", 0.0525, 0.3213, 0.7654], ["O", 0.8661, 0.0934, 0.6753], ["O", 0.1115, 0.3431, 0.6862], ["O", 0.9082, 0.0436, 0.8862], ["O", 0.2347, 0.5296, 0.8622], ["Hf", 0.826, 0.8872, 0.9086], ["O", 0.1053, 0.113, 0.6475], ["Hf", 0.7932, 0.1207, 0.8366], ["O", 0.8082, 0.8482, 0.7061], ["Hf", 0.2493, 0.1722, 0.6881], ["O", 0.959, 0.5133, 0.8909], ["O", 0.6306, 0.0838, 0.795], ["O", 0.8541, 0.914, 0.9767], ["O", 0.4469, 0.1559, 0.9319], ["O", 0.6524, 0.8306, 0.931], ["O", 0.3729, 0.5678, 0.7788], ["Hf", 0.5905, 0.0809, 0.5603], ["O", 0.288, 0.7722, 0.5209], ["Hf", 0.7252, 0.3614, 0.7456], ["O", 0.8012, 0.5423, 0.579], ["O", 0.774, 0.2793, 0.5282], ["Hf", 0.0798, 0.1226, 0.8975], ["O", 0.7569, 0.2849, 0.8047], ["O", 0.4807, 0.9462, 0.7487], ["O", 0.3003, 0.9987, 0.6755], ["Hf", 0.9935, 0.7487, 0.7225], ["O", 0.6248, 0.087, 0.9737], ["O", 0.7248, 0.5301, 0.9455], ["Hf", 0.0659, 0.029, 0.7836], ["O", 0.0544, 0.6819, 0.8359], ["O", 0.8602, 0.6154, 0.6828], ["Hf", 0.185, 0.5755, 0.7959], ["Hf", 0.4422, 0.733, 0.7594], ["O", 0.5567, 0.3888, 0.7813], ["O", 0.8974, 0.313, 0.7245], ["Hf", 0.0959, 0.6377, 0.9014], ["Hf", 0.2732, 0.8921, 0.8469], ["O", 0.3746, 0.7656, 0.6966], ["O", 0.9986, 0.1915, 0.815], ["O", 0.005, 0.4746, 0.798], ["O", 0.242, 0.7825, 0.6099], ["O", 0.5804, 0.5307, 0.6215], ["O", 0.4865, 0.7359, 0.5889], ["O", 0.9884, 0.762, 0.9345], ["O", 0.5657, 0.2325, 0.5931], ["O", 0.7984, 0.7817, 0.6074], ["O", 0.8876, 0.8713, 0.4795], ["O", 0.0138, 0.2694, 0.5926], ["Hf", 0.2172, 0.4303, 0.637], ["Hf", 0.1057, 0.1225, 0.5649], ["O", 0.3849, 0.218, 0.7389], ["O", 0.1163, 0.1574, 0.7384], ["O", 0.2209, 0.568, 0.9483], ["O", 0.2999, 0.2726, 0.6342], ["O", 0.6895, 0.0059, 0.8786], ["Hf", 0.8788, 0.5982, 0.823], ["Hf", 0.1768, 0.6538, 0.5618], ["O", 0.4902, 0.9816, 0.6096], ["O", 0.8622, 0.3855, 0.986], ["O", 0.7443, 0.0032, 0.5796]]}, "definitions": "The barrier for holes is the channel's valence edge less the insulator's, and that for electrons is the insulator's conduction edge less the channel's. By our own rule, the glass's valence edge passes over one filled level for every 20 anions, which in oxides usually puts it 0.2 to 0.7 eV under the highest, and with nitrogen can put it further. Its conduction edge passes over up to as many empty levels that are spread over fewer than ten atoms.", "run_times": ["r²SCAN and HSE06 on the channel's crystal in our DFT code (8 atoms): 15 s on 16 vCPUs (AMD EPYC).", "melt, quench and vibrations of the glass with PET-MAD, 6 runs (99 atoms): 858 to 1,550 s each on 4 vCPUs (AMD EPYC, Intel Xeon).", "r²SCAN relaxation of the glass in our DFT code, 6 runs (99 atoms): 121 to 575 s each on 16 vCPUs (AMD EPYC, Intel Xeon).", "levels of the glass in our DFT code, once with HSE06 and twice with dielectric-dependent PBE0, 6 runs (99 atoms): 457 to 883 s each on 16 vCPUs (AMD EPYC, Intel Xeon).", "melt and quench of the insulator on the channel with PET-MAD, 10 runs (214 atoms): 559 to 2,230 s each on 16 vCPUs (AMD EPYC, Intel Xeon).", "r²SCAN relaxation of the stack in our DFT code, 10 runs (214 atoms): 321 to 572 s each on 16 vCPUs (AMD EPYC, Intel Xeon)."]}